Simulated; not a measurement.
{"material": "amorphous Sc₀.₇Al₀.₃O₁.₅ on InSb", "family": "amorphous insulators on silicon, germanium and other cubic channels", "design": {"channel": "InSb", "host": "Sc", "guest": "Al", "share": 0.3, "nitrogen": 0}, "what": "one periodic stack of amorphous Sc₀.₇Al₀.₃O₁.₅ and InSb(001), with two interfaces", "formula": "Al24In48Sc56O132Sb40", "method": "A stack is periodic, with two abrupt interfaces on InSb(001), and has no native oxide, interlayer, hydrogen or fixed charge. Both of the channel's faces end in In. The insulator has just enough extra anions to take the electrons of the faces' cut bonds. The insulator was melted and quenched between the faces by the learned potential PET-MAD, with every mass set to 25 u, under restraints that keep the channel whole, its back bonds free of anions, the anions apart and the film unpolarised. Then r²SCAN relaxed it for up to about eight steps at one k-point, with the channel's inner planes held, and lined up the two sides by the potentials at their atoms. The insulator's edges are medians over 6 cells of the glass alone, which PET-MAD quenched and r²SCAN relaxed. They are from PBE0 with 1/ε∞ of exact exchange, in one snapshot of PET-MAD's zero-point and 300 K vibrations. The channel's edges are HSE06's at r²SCAN's lattice, with the valence edge raised as spin–orbit coupling raises r²SCAN's. The code is our DFT code, but for the channel's lattice and spin–orbit shift and the glass's ε∞, which are VASP's.", "check_against_measurements": {"summary": "This method failed its check, against internal photoemission from one group on 12 channels and photoemission from seven groups on silicon. Between channels, a change in the insulator's conduction edge over the channel's valence edge was 0.68 eV off (root mean square), where 0.5 was allowed and predicting no change gives 0.70. A change of insulator was 0.69 eV off for electrons, against 0.64, and 0.87 for holes, against 0.92. Without silica, both were about twice as far off as predicting no change. Against internal photoemission, the conduction edges of insulators other than silica lay 0.5 eV too low on silicon, on average, and 0.5 eV too high on germanium. Barriers for holes were 0.7 eV too high on average, and Al₂O₃'s and HfO₂'s on silicon 0.9 to 2.3 eV too high. Nine of the alloy channels weren't compared, SiGe among them. The channel's gap, which the barrier for electrons subtracts, is unchecked, as are the density, the permittivity and the bonds.", "properties": {}}, "caveats": ["The potential feels no long-range field, and it sets where the ions near the interface end up, and so the interface's dipole. Melting eight pairs again in r²SCAN moved their mean barriers by up to 0.7 eV, and the standard errors leave that out.", "A stack has a gap if r²SCAN gives it over 0.3 eV at its one k-point. The others are averaged in, and the mean is unsound if they are the majority.", "By our own rule, a cell is partly crystallised if its cations' strongest Bragg peak is over half a perfect crystal's. Glassy ones have 0.15 to 0.4 of it, and some lie between.", "The hybrid's gaps of these glasses can miss those of real films by about 2 eV either way. Silica's is 9.9 eV against a measured 8.9 (Afanas'ev and Stesmans, 2000)."], "caution": "Some of these results are doubtful; see the notes after them.", "this_stack": {"electron_barrier_ev": 2.967, "hole_barrier_ev": 3.314, "r2scan_gap_at_one_k_point_ev": 0.899}, "mean_of_all_stacks": {"electron_barrier_ev": 3.36, "hole_barrier_ev": 2.921, "percent_with_a_gap": 100.0}, "partly_crystallised": false, "strongest_bragg_peak_of_the_cations": 0.178, "mean_atom_of_the_channel_faces": {"bonds_to_insulator_anions": 2.312, "bonds_to_insulator_cations": 0.312, "bonds_along_the_face": 0.0, "share_with_under_four_bonds": 0.062}, "largest_force_left_ev_angstrom": 0.183, "quench_ps": 13.8, "structure_from_learned_potential": {"lattice_angstrom": [[13.113, 0.0, 0.0], [0.0, 13.113, 0.0], [0.0, 0.0, 34.075]], "sites_fractional": [["In", 0.0194, 0.9814, 0.4911], ["In", 0.214, 0.2227, 0.4804], ["In", 0.0313, 0.523, 0.48], ["In", 0.2466, 0.7188, 0.4704], ["In", 0.4796, 0.9966, 0.4746], ["In", 0.783, 0.2658, 0.4671], ["In", 0.5632, 0.4902, 0.5114], ["In", 0.7915, 0.7917, 0.4831], ["Sb", 0.1245, 0.3743, 0.4314], ["Sb", 0.3696, 0.138, 0.4312], ["Sb", 0.131, 0.873, 0.4333], ["Sb", 0.4061, 0.6087, 0.4368], ["Sb", 0.6318, 0.3963, 0.4385], ["Sb", 0.8982, 0.1114, 0.4325], ["Sb", 0.6327, 0.88, 0.4363], ["Sb", 0.8849, 0.6373, 0.4343], ["In", 1.0, 0.2488, 0.3838], ["In", 0.2515, 0.0018, 0.3845], ["In", 0.0044, 0.755, 0.3836], ["In", 0.2608, 0.5076, 0.3869], ["In", 0.5073, 0.2616, 0.3863], ["In", 0.7562, 0.0073, 0.3854], ["In", 0.4989, 0.7484, 0.3861], ["In", 0.7587, 0.5107, 0.3857], ["Sb", 0.125, 0.125, 0.3367], ["Sb", 0.375, 0.375, 0.3367], ["Sb", 0.125, 0.625, 0.3367], ["Sb", 0.375, 0.875, 0.3367], ["Sb", 0.625, 0.125, 0.3367], ["Sb", 0.875, 0.375, 0.3367], ["Sb", 0.625, 0.625, 0.3367], ["Sb", 0.875, 0.875, 0.3367], ["In", 0.0, 0.0, 0.2886], ["In", 0.25, 0.25, 0.2886], ["In", 0.0, 0.5, 0.2886], ["In", 0.25, 0.75, 0.2886], ["In", 0.5, 0.0, 0.2886], ["In", 0.75, 0.25, 0.2886], ["In", 0.5, 0.5, 0.2886], ["In", 0.75, 0.75, 0.2886], ["Sb", 0.125, 0.375, 0.2405], ["Sb", 0.375, 0.125, 0.2405], ["Sb", 0.125, 0.875, 0.2405], ["Sb", 0.375, 0.625, 0.2405], ["Sb", 0.625, 0.375, 0.2405], ["Sb", 0.875, 0.125, 0.2405], ["Sb", 0.625, 0.875, 0.2405], ["Sb", 0.875, 0.625, 0.2405], ["In", 0.0, 0.25, 0.1924], ["In", 0.25, 0.0, 0.1924], ["In", 0.0, 0.75, 0.1924], ["In", 0.25, 0.5, 0.1924], ["In", 0.5, 0.25, 0.1924], ["In", 0.75, 0.0, 0.1924], ["In", 0.5, 0.75, 0.1924], ["In", 0.75, 0.5, 0.1924], ["Sb", 0.125, 0.125, 0.1443], ["Sb", 0.375, 0.375, 0.1443], ["Sb", 0.125, 0.625, 0.1443], ["Sb", 0.375, 0.875, 0.1443], ["Sb", 0.625, 0.125, 0.1443], ["Sb", 0.875, 0.375, 0.1443], ["Sb", 0.625, 0.625, 0.1443], ["Sb", 0.875, 0.875, 0.1443], ["In", 0.0053, 0.0014, 0.0949], ["In", 0.2451, 0.253, 0.0962], ["In", 0.0095, 0.491, 0.0944], ["In", 0.2589, 0.7426, 0.0935], ["In", 0.5074, 0.9931, 0.0976], ["In", 0.7598, 0.2405, 0.0949], ["In", 0.5113, 0.4987, 0.0928], ["In", 0.7496, 0.7451, 0.0941], ["Sb", 0.131, 0.3642, 0.0388], ["Sb", 0.3848, 0.1306, 0.0558], ["Sb", 0.1363, 0.8773, 0.0462], ["Sb", 0.3986, 0.6335, 0.0415], ["Sb", 0.6415, 0.3661, 0.0441], ["Sb", 0.906, 0.143, 0.0445], ["Sb", 0.6187, 0.8685, 0.0467], ["Sb", 0.8779, 0.6083, 0.0473], ["In", 0.0182, 0.2652, 0.9718], ["In", 0.284, 0.0007, 0.0049], ["In", 0.9798, 0.7661, 0.0079], ["In", 0.2933, 0.4734, 0.0011], ["In", 0.5023, 0.2414, 0.0013], ["In", 0.7813, 0.986, 0.0183], ["In", 0.4808, 0.7884, 0.9816], ["In", 0.8083, 0.4437, 0.9962], ["O", 0.988, 0.7868, 0.7912], ["Sc", 0.2899, 0.0963, 0.639], ["Sc", 0.4564, 0.0438, 0.9337], ["O", 0.4178, 0.7961, 0.5913], ["Sc", 0.7026, 0.63, 0.576], ["Al", 0.6183, 0.0333, 0.8599], ["Sc", 0.7156, 0.8396, 0.6372], ["O", 0.6802, 0.6211, 0.7127], ["Al", 0.8564, 0.4356, 0.5441], ["O", 0.5217, 0.0707, 0.8257], ["Sc", 0.431, 0.7252, 0.8064], ["O", 0.7321, 0.8272, 0.6977], ["Al", 0.3883, 0.0581, 0.7324], ["Sc", 0.7678, 0.8168, 0.9462], ["O", 0.8573, 0.8808, 0.9062], ["Sc", 0.2671, 0.5416, 0.7617], ["Al", 0.795, 0.9031, 0.7334], ["Sc", 0.0455, 0.5125, 0.588], ["O", 0.9235, 0.9631, 0.8315], ["O", 0.8269, 0.6832, 0.8315], ["O", 0.2107, 0.2629, 0.7699], ["Sc", 0.2971, 0.8966, 0.5556], ["O", 0.0818, 0.0226, 0.7654], ["Sc", 0.4518, 0.6525, 0.5915], ["O", 0.1933, 0.7607, 0.9058], ["Sc", 0.2132, 0.3222, 0.585], ["Sc", 0.2342, 0.1692, 0.816], ["Al", 0.0098, 0.9241, 0.794], ["O", 0.1594, 0.4548, 0.5594], ["O", 0.46, 0.5737, 0.6454], ["O", 0.9529, 0.2992, 0.8807], ["O", 0.4094, 0.8554, 0.7753], ["Al", 0.6657, 0.7409, 0.7351], ["O", 0.9277, 0.5896, 0.7741], ["Sc", 0.8865, 0.9613, 0.5839], ["O", 0.6293, 0.1549, 0.8802], ["O", 0.9238, 0.246, 0.6458], ["Al", 0.888, 0.2873, 0.8336], ["O", 0.8349, 0.0998, 0.8893], ["O", 0.096, 0.2318, 0.8334], ["Al", 0.0716, 0.8201, 0.9128], ["O", 0.5943, 0.6875, 0.78], ["O", 0.8312, 0.9725, 0.648], ["O", 0.6717, 0.5444, 0.8709], ["O", 0.2029, 0.1747, 0.602], ["Al", 0.9981, 0.3112, 0.6131], ["Sc", 0.6072, 0.5376, 0.7578], ["O", 0.7315, 0.4799, 0.5524], ["O", 0.7618, 0.2701, 0.9441], ["O", 0.5985, 0.0949, 0.5788], ["O", 0.6125, 0.761, 0.9436], ["O", 0.4695, 0.2017, 0.5343], ["Sc", 0.5624, 0.1664, 0.7715], ["O", 0.7798, 0.3636, 0.849], ["O", 0.2815, 0.7689, 0.8271], ["O", 0.4106, 0.9795, 0.5269], ["Sc", 0.8584, 0.5044, 0.8223], ["O", 0.9515, 0.5281, 0.5336], ["O", 0.5615, 0.1306, 0.9637], ["O", 0.4089, 0.178, 0.9092], ["O", 0.3572, 0.3369, 0.6702], ["Sc", 0.3536, 0.8667, 0.6375], ["Al", 0.4323, 0.2989, 0.6293], ["O", 0.3611, 0.4103, 0.7428], ["Sc", 0.6681, 0.6577, 0.8325], ["O", 0.1473, 0.6297, 0.7887], ["O", 0.2678, 0.5872, 0.9622], ["O", 0.7421, 0.9166, 0.5862], ["Sc", 0.9286, 0.0875, 0.6546], ["Sc", 0.8155, 0.3758, 0.9106], ["O", 0.5594, 0.6065, 0.5522], ["Sc", 0.2068, 0.6869, 0.5734], ["O", 0.3739, 0.6564, 0.7571], ["Sc", 0.55, 0.8186, 0.8882], ["Al", 0.4145, 0.3243, 0.5407], ["Sc", 0.4941, 0.218, 0.8608], ["O", 0.3523, 0.9934, 0.6015], ["Al", 0.1917, 0.0353, 0.9167], ["Sc", 0.6324, 0.4134, 0.8371], ["O", 0.414, 0.759, 0.9179], ["O", 0.9122, 0.4119, 0.5937], ["O", 0.0073, 0.757, 0.8725], ["Al", 0.974, 0.0575, 0.7357], ["Sc", 0.698, 0.0462, 0.6186], ["O", 0.1365, 0.4393, 0.8514], ["O", 0.3253, 0.0301, 0.7842], ["O", 0.1908, 0.1445, 0.8855], ["O", 0.052, 0.664, 0.5751], ["Sc", 0.1862, 0.7182, 0.6838], ["O", 0.7363, 0.1738, 0.5148], ["O", 0.3109, 0.4715, 0.8134], ["Al", 0.6431, 0.4024, 0.5938], ["O", 0.542, 0.3565, 0.8814], ["O", 0.2736, 0.304, 0.5283], ["O", 0.4121, 0.9519, 0.6956], ["O", 0.1291, 0.8916, 0.8201], ["Sc", 0.2756, 0.4945, 0.5246], ["Sc", 0.042, 0.4347, 0.898], ["Sc", 0.4537, 0.4077, 0.9227], ["O", 0.2419, 0.1012, 0.959], ["O", 0.3583, 0.2459, 0.8291], ["O", 0.5598, 0.3413, 0.6337], ["O", 0.5592, 0.4586, 0.7062], ["O", 0.8264, 0.128, 0.5977], ["O", 0.0733, 0.8023, 0.6623], ["Sc", 0.9193, 0.7273, 0.5546], ["Al", 0.8369, 0.0654, 0.8393], ["Al", 0.0532, 0.581, 0.7565], ["O", 0.1454, 0.613, 0.6355], ["O", 0.8706, 0.3291, 0.5142], ["O", 0.8025, 0.6763, 0.9312], ["O", 0.7291, 0.4772, 0.9455], ["O", 0.5115, 0.0192, 0.7547], ["O", 0.7197, 0.5152, 0.7961], ["O", 0.7271, 0.2947, 0.589], ["O", 0.6823, 0.7875, 0.8649], ["Sc", 0.5736, 0.939, 0.7045], ["O", 0.5561, 0.2824, 0.8083], ["O", 0.2153, 0.9633, 0.6541], ["Al", 0.4258, 0.633, 0.8977], ["O", 0.7743, 0.7072, 0.5342], ["O", 0.0164, 0.0319, 0.6109], ["O", 0.8443, 0.8459, 0.996], ["Sc", 0.2765, 0.2426, 0.9234], ["O", 0.3033, 0.9712, 0.901], ["O", 0.0416, 0.045, 0.691], ["Sc", 0.3942, 0.7881, 0.7223], ["Sc", 0.1013, 0.3613, 0.7994], ["O", 0.5231, 0.4786, 0.8011], ["O", 0.6348, 0.7104, 0.6231], ["Al", 0.8799, 0.712, 0.785], ["Sc", 0.0972, 0.1015, 0.5646], ["O", 0.1256, 0.1116, 0.5047], ["Al", 0.7917, 0.2516, 0.6325], ["Sc", 0.1041, 0.903, 0.6168], ["O", 0.4541, 0.8772, 0.8442], ["Sc", 0.4172, 0.3694, 0.7959], ["O", 0.6779, 0.5128, 0.6225], ["O", 0.7671, 0.3675, 0.6628], ["Sc", 0.8356, 0.497, 0.6366], ["O", 0.8592, 0.1725, 0.8118], ["O", 0.1753, 0.5861, 0.4951], ["O", 0.5473, 0.7931, 0.7161], ["O", 0.3003, 0.5883, 0.884], ["Sc", 0.6263, 0.2186, 0.5485], ["O", 0.7176, 0.166, 0.6623], ["O", 0.7855, 0.0249, 0.9588], ["O", 0.9313, 0.3965, 0.9566], ["O", 0.8793, 0.1352, 0.7157], ["O", 0.4301, 0.1937, 0.742], ["Sc", 0.7047, 0.1416, 0.9316], ["Sc", 0.9161, 0.0224, 0.9251], ["Sc", 0.6027, 0.5965, 0.6624], ["Sc", 0.8746, 0.1894, 0.5464], ["O", 0.3204, 0.3833, 0.8961], ["O", 0.0826, 0.9522, 0.919], ["O", 0.8513, 0.641, 0.6064], ["O", 0.4126, 0.4338, 0.5094], ["O", 0.911, 0.9459, 0.751], ["Al", 0.7474, 0.1335, 0.7127], ["O", 0.9106, 0.5103, 0.8806], ["O", 0.0203, 0.2425, 0.5703], ["Al", 0.0685, 0.2179, 0.8869], ["O", 0.0114, 0.748, 0.9494], ["O", 0.3662, 0.3531, 0.5894], ["Sc", 0.1167, 0.5046, 0.6777], ["Sc", 0.3965, 0.4797, 0.6878], ["O", 0.3262, 0.593, 0.5649], ["O", 0.391, 0.3439, 0.9723], ["O", 0.5588, 0.3676, 0.5543], ["Sc", 0.3068, 0.2691, 0.7236], ["Sc", 0.9425, 0.6486, 0.9071], ["O", 0.1135, 0.4595, 0.7491], ["O", 0.0855, 0.5735, 0.9144], ["O", 0.5018, 0.675, 0.8572], ["O", 0.2488, 0.7746, 0.5267], ["Sc", 0.2526, 0.8872, 0.7864], ["Sc", 0.997, 0.6919, 0.6358], ["Sc", 0.1135, 0.7405, 0.8279], ["O", 0.6095, 0.9464, 0.6485], ["Sc", 0.3167, 0.8365, 0.8808], ["O", 0.727, 0.9829, 0.8371], ["Sc", 0.6348, 0.3327, 0.6866], ["O", 0.9446, 0.0555, 0.5377], ["O", 0.0735, 0.6329, 0.7098], ["O", 0.4999, 0.5526, 0.9269], ["Sc", 0.4515, 0.0822, 0.5719], ["O", 0.9575, 0.827, 0.5978], ["Sc", 0.1716, 0.9883, 0.7087], ["O", 0.2603, 0.5455, 0.6985], ["O", 0.4137, 0.9358, 0.9755], ["O", 0.1572, 0.9599, 0.5616], ["O", 0.6609, 0.2252, 0.7321], ["O", 0.7776, 0.7884, 0.7652], ["O", 0.278, 0.1107, 0.7045], ["Sc", 0.6646, 0.5978, 0.9245], ["Al", 0.2655, 0.4678, 0.8613], ["O", 0.4217, 0.1676, 0.624], ["Sc", 0.8244, 0.8468, 0.8522], ["O", 0.567, 0.9689, 0.9021], ["O", 0.7094, 0.0102, 0.7291], ["Al", 0.2054, 0.6294, 0.9215], ["O", 0.9487, 0.3837, 0.8049], ["O", 0.1259, 0.3121, 0.923], ["O", 0.3337, 0.7475, 0.6724], ["O", 0.2271, 0.8095, 0.6049], ["O", 0.224, 0.8475, 0.7312], ["Al", 0.4529, 0.9688, 0.8016], ["O", 0.9714, 0.5361, 0.6533], ["O", 0.1041, 0.3838, 0.6289], ["O", 0.9221, 0.8482, 0.5137], ["O", 0.0159, 0.1459, 0.9302]]}, "structure_after_r2scan": {"lattice_angstrom": [[13.113, 0.0, 0.0], [0.0, 13.113, 0.0], [0.0, 0.0, 34.075]], "sites_fractional": [["In", 0.0247, 0.9924, 0.4896], ["In", 0.1969, 0.2242, 0.4779], ["In", 0.0068, 0.5163, 0.4781], ["In", 0.2285, 0.7064, 0.474], ["In", 0.4563, 0.9904, 0.4794], ["In", 0.7574, 0.248, 0.4675], ["In", 0.5433, 0.4714, 0.5146], ["In", 0.7659, 0.7818, 0.4883], ["Sb", 0.1106, 0.3748, 0.4293], ["Sb", 0.3572, 0.1331, 0.4325], ["Sb", 0.123, 0.8657, 0.4338], ["Sb", 0.3948, 0.6078, 0.4387], ["Sb", 0.6166, 0.3877, 0.4389], ["Sb", 0.887, 0.1066, 0.4324], ["Sb", 0.6168, 0.8799, 0.4399], ["Sb", 0.8689, 0.6401, 0.4349], ["In", 0.992, 0.242, 0.3832], ["In", 0.2455, 0.9948, 0.3846], ["In", 0.9973, 0.7491, 0.3836], ["In", 0.2561, 0.5044, 0.3874], ["In", 0.5, 0.2543, 0.3867], ["In", 0.7468, 0.999, 0.386], ["In", 0.4932, 0.7443, 0.3875], ["In", 0.75, 0.5032, 0.3871], ["Sb", 0.125, 0.125, 0.3367], ["Sb", 0.375, 0.375, 0.3367], ["Sb", 0.125, 0.625, 0.3367], ["Sb", 0.375, 0.875, 0.3367], ["Sb", 0.625, 0.125, 0.3367], ["Sb", 0.875, 0.375, 0.3367], ["Sb", 0.625, 0.625, 0.3367], ["Sb", 0.875, 0.875, 0.3367], ["In", 0.0, 0.0, 0.2886], ["In", 0.25, 0.25, 0.2886], ["In", 0.0, 0.5, 0.2886], ["In", 0.25, 0.75, 0.2886], ["In", 0.5, 0.0, 0.2886], ["In", 0.75, 0.25, 0.2886], ["In", 0.5, 0.5, 0.2886], ["In", 0.75, 0.75, 0.2886], ["Sb", 0.125, 0.375, 0.2405], ["Sb", 0.375, 0.125, 0.2405], ["Sb", 0.125, 0.875, 0.2405], ["Sb", 0.375, 0.625, 0.2405], ["Sb", 0.625, 0.375, 0.2405], ["Sb", 0.875, 0.125, 0.2405], ["Sb", 0.625, 0.875, 0.2405], ["Sb", 0.875, 0.625, 0.2405], ["In", 0.0, 0.25, 0.1924], ["In", 0.25, 0.0, 0.1924], ["In", 0.0, 0.75, 0.1924], ["In", 0.25, 0.5, 0.1924], ["In", 0.5, 0.25, 0.1924], ["In", 0.75, 0.0, 0.1924], ["In", 0.5, 0.75, 0.1924], ["In", 0.75, 0.5, 0.1924], ["Sb", 0.125, 0.125, 0.1443], ["Sb", 0.375, 0.375, 0.1443], ["Sb", 0.125, 0.625, 0.1443], ["Sb", 0.375, 0.875, 0.1443], ["Sb", 0.625, 0.125, 0.1443], ["Sb", 0.875, 0.375, 0.1443], ["Sb", 0.625, 0.625, 0.1443], ["Sb", 0.875, 0.875, 0.1443], ["In", 0.0105, 0.9977, 0.0938], ["In", 0.2424, 0.2554, 0.0963], ["In", 0.016, 0.4853, 0.0955], ["In", 0.2577, 0.742, 0.0943], ["In", 0.5013, 0.9973, 0.0969], ["In", 0.7598, 0.2418, 0.0952], ["In", 0.5106, 0.4985, 0.0942], ["In", 0.7426, 0.7485, 0.0941], ["Sb", 0.1174, 0.3538, 0.0415], ["Sb", 0.3669, 0.1195, 0.053], ["Sb", 0.1298, 0.8664, 0.044], ["Sb", 0.3931, 0.6308, 0.0435], ["Sb", 0.6405, 0.3681, 0.0467], ["Sb", 0.9007, 0.136, 0.0419], ["Sb", 0.6056, 0.8658, 0.0457], ["Sb", 0.8727, 0.6033, 0.0519], ["In", 0.9434, 0.2273, 0.9617], ["In", 0.2639, 0.9929, 0.9984], ["In", 0.9651, 0.7575, 0.0093], ["In", 0.285, 0.463, 0.0108], ["In", 0.4982, 0.2415, 0.0087], ["In", 0.7735, 0.9749, 0.0178], ["In", 0.4587, 0.7792, 0.9816], ["In", 0.7996, 0.457, 0.9968], ["O", 0.9414, 0.7731, 0.7938], ["Sc", 0.2559, 0.0757, 0.6422], ["Sc", 0.4726, 0.0476, 0.9402], ["O", 0.3391, 0.7449, 0.5987], ["Sc", 0.6662, 0.6117, 0.5766], ["Al", 0.5886, 0.0174, 0.8643], ["Sc", 0.6925, 0.8244, 0.6406], ["O", 0.6407, 0.6024, 0.7155], ["Al", 0.8218, 0.4231, 0.5408], ["O", 0.488, 0.0561, 0.832], ["Sc", 0.3901, 0.7048, 0.81], ["O", 0.6965, 0.8043, 0.7008], ["Al", 0.3563, 0.0445, 0.7381], ["Sc", 0.744, 0.787, 0.9496], ["O", 0.8121, 0.8442, 0.9022], ["Sc", 0.2332, 0.5189, 0.7651], ["Al", 0.7541, 0.8833, 0.7359], ["Sc", 0.0106, 0.4918, 0.582], ["O", 0.886, 0.9497, 0.8341], ["O", 0.7896, 0.6625, 0.8339], ["O", 0.1857, 0.2479, 0.7754], ["Sc", 0.2478, 0.8899, 0.5543], ["O", 0.0377, 0.0097, 0.764], ["Sc", 0.4068, 0.6134, 0.5937], ["O", 0.1737, 0.737, 0.9202], ["Sc", 0.1789, 0.3009, 0.5829], ["Sc", 0.2044, 0.1494, 0.8204], ["Al", 0.9677, 0.9105, 0.7947], ["O", 0.1192, 0.4254, 0.5533], ["O", 0.4291, 0.5515, 0.6492], ["O", 0.9204, 0.2796, 0.8819], ["O", 0.376, 0.8392, 0.7815], ["Al", 0.6244, 0.7219, 0.738], ["O", 0.8946, 0.5711, 0.7771], ["Sc", 0.8662, 0.9269, 0.5741], ["O", 0.5851, 0.1313, 0.8918], ["O", 0.8904, 0.2338, 0.6468], ["Al", 0.8518, 0.2713, 0.8357], ["O", 0.7915, 0.0772, 0.8877], ["O", 0.0544, 0.2028, 0.8313], ["Al", 0.0505, 0.7882, 0.9169], ["O", 0.5535, 0.6652, 0.7818], ["O", 0.7922, 0.9598, 0.655], ["O", 0.641, 0.5258, 0.8746], ["O", 0.1727, 0.1519, 0.6024], ["Al", 0.9634, 0.2972, 0.6132], ["Sc", 0.5703, 0.5158, 0.7604], ["O", 0.6988, 0.4723, 0.5442], ["O", 0.7844, 0.2414, 0.9452], ["O", 0.5665, 0.0753, 0.5801], ["O", 0.5898, 0.7399, 0.9442], ["O", 0.4378, 0.1846, 0.5381], ["Sc", 0.5335, 0.1469, 0.7765], ["O", 0.7452, 0.3468, 0.8531], ["O", 0.2401, 0.7499, 0.8323], ["O", 0.3783, 0.962, 0.5296], ["Sc", 0.8226, 0.4874, 0.8253], ["O", 0.9188, 0.5166, 0.5314], ["O", 0.5682, 0.1291, 0.9723], ["O", 0.3813, 0.1578, 0.9186], ["O", 0.3163, 0.3183, 0.674], ["Sc", 0.2892, 0.8421, 0.6392], ["Al", 0.3909, 0.277, 0.6337], ["O", 0.3316, 0.3928, 0.7469], ["Sc", 0.6267, 0.6351, 0.8341], ["O", 0.113, 0.6318, 0.7764], ["O", 0.2527, 0.556, 0.9656], ["O", 0.7215, 0.9007, 0.5882], ["Sc", 0.8909, 0.0699, 0.6514], ["Sc", 0.7886, 0.3703, 0.912], ["O", 0.5213, 0.5891, 0.5554], ["Sc", 0.1843, 0.6791, 0.5823], ["O", 0.3339, 0.643, 0.7604], ["Sc", 0.5165, 0.8019, 0.8905], ["Al", 0.3874, 0.311, 0.544], ["Sc", 0.4577, 0.2018, 0.867], ["O", 0.3143, 0.9701, 0.6039], ["Al", 0.1227, 0.0213, 0.9157], ["Sc", 0.5956, 0.3942, 0.8414], ["O", 0.3884, 0.7422, 0.9229], ["O", 0.8757, 0.3924, 0.5905], ["O", 0.9993, 0.7225, 0.8748], ["Al", 0.9336, 0.0302, 0.7319], ["Sc", 0.6707, 0.0265, 0.6189], ["O", 0.1057, 0.4119, 0.8565], ["O", 0.2914, 0.0186, 0.7893], ["O", 0.1637, 0.1325, 0.8827], ["O", 0.0269, 0.6424, 0.5776], ["Sc", 0.1418, 0.6996, 0.7045], ["O", 0.7041, 0.1608, 0.5158], ["O", 0.2779, 0.4538, 0.8182], ["Al", 0.5958, 0.3749, 0.6027], ["O", 0.5045, 0.3411, 0.8864], ["O", 0.2517, 0.2941, 0.5284], ["O", 0.3765, 0.9398, 0.7018], ["O", 0.0855, 0.8764, 0.8188], ["Sc", 0.2434, 0.4727, 0.5234], ["Sc", 0.013, 0.4131, 0.9052], ["Sc", 0.4156, 0.3956, 0.9284], ["O", 0.1886, 0.0812, 0.9568], ["O", 0.3255, 0.2292, 0.8359], ["O", 0.5172, 0.32, 0.6406], ["O", 0.5258, 0.4337, 0.7103], ["O", 0.7944, 0.1165, 0.5996], ["O", 0.0353, 0.7753, 0.6753], ["Sc", 0.8868, 0.6985, 0.5596], ["Al", 0.7979, 0.0513, 0.8373], ["Al", 0.015, 0.5533, 0.7556], ["O", 0.1267, 0.6074, 0.6388], ["O", 0.8425, 0.3121, 0.5145], ["O", 0.7747, 0.645, 0.9364], ["O", 0.6967, 0.4504, 0.9497], ["O", 0.4782, 0.0024, 0.7606], ["O", 0.6834, 0.4953, 0.7989], ["O", 0.6869, 0.2793, 0.5924], ["O", 0.6357, 0.7739, 0.8581], ["Sc", 0.5362, 0.9246, 0.7054], ["O", 0.5239, 0.2623, 0.8141], ["O", 0.1788, 0.9483, 0.6608], ["Al", 0.3944, 0.6164, 0.9021], ["O", 0.7409, 0.69, 0.5364], ["O", 0.9812, 0.0065, 0.6074], ["O", 0.8269, 0.8307, 0.9969], ["Sc", 0.2363, 0.2122, 0.9241], ["O", 0.2157, 0.943, 0.8927], ["O", 0.0017, 0.003, 0.6877], ["Sc", 0.3572, 0.7794, 0.7267], ["Sc", 0.0668, 0.3398, 0.804], ["O", 0.4887, 0.4586, 0.8053], ["O", 0.6131, 0.6926, 0.6269], ["Al", 0.8402, 0.691, 0.7869], ["Sc", 0.0651, 0.0892, 0.5645], ["O", 0.0919, 0.1355, 0.5047], ["Al", 0.7571, 0.2355, 0.6341], ["Sc", 0.0469, 0.8886, 0.6361], ["O", 0.4131, 0.8673, 0.8511], ["Sc", 0.3821, 0.349, 0.8006], ["O", 0.6432, 0.4918, 0.6212], ["O", 0.7303, 0.3521, 0.6641], ["Sc", 0.8058, 0.4759, 0.6347], ["O", 0.8151, 0.1616, 0.8121], ["O", 0.1545, 0.5695, 0.4914], ["O", 0.5095, 0.7796, 0.719], ["O", 0.2711, 0.5665, 0.8884], ["Sc", 0.5941, 0.2015, 0.5508], ["O", 0.6813, 0.151, 0.6639], ["O", 0.7775, 0.007, 0.9579], ["O", 0.9092, 0.3938, 0.9561], ["O", 0.8467, 0.1162, 0.7136], ["O", 0.3998, 0.1783, 0.7471], ["Sc", 0.699, 0.1246, 0.934], ["Sc", 0.8841, 0.9815, 0.9158], ["Sc", 0.5736, 0.5794, 0.6634], ["Sc", 0.8452, 0.1731, 0.5467], ["O", 0.2822, 0.3599, 0.9027], ["O", 0.0316, 0.9176, 0.9237], ["O", 0.8169, 0.6129, 0.6057], ["O", 0.3891, 0.4207, 0.5119], ["O", 0.8693, 0.9274, 0.753], ["Al", 0.714, 0.112, 0.7131], ["O", 0.8809, 0.4892, 0.8833], ["O", 0.987, 0.2232, 0.5723], ["Al", 0.0357, 0.1993, 0.8834], ["O", 0.975, 0.7227, 0.9511], ["O", 0.3312, 0.3312, 0.5927], ["Sc", 0.0967, 0.4875, 0.6709], ["Sc", 0.3652, 0.4579, 0.6921], ["O", 0.2818, 0.5611, 0.5684], ["O", 0.3911, 0.3468, 0.9828], ["O", 0.5235, 0.3512, 0.5597], ["Sc", 0.2742, 0.2515, 0.7282], ["Sc", 0.9147, 0.6268, 0.9092], ["O", 0.0862, 0.4399, 0.7592], ["O", 0.0598, 0.5499, 0.9202], ["O", 0.4648, 0.656, 0.8599], ["O", 0.2191, 0.7552, 0.531], ["Sc", 0.2214, 0.8757, 0.7952], ["Sc", 0.977, 0.6663, 0.6393], ["Sc", 0.0747, 0.7251, 0.8237], ["O", 0.5801, 0.9274, 0.6498], ["Sc", 0.2793, 0.8186, 0.8867], ["O", 0.6868, 0.9723, 0.8341], ["Sc", 0.6037, 0.3096, 0.6914], ["O", 0.9169, 0.0432, 0.5343], ["O", 0.0233, 0.5903, 0.7066], ["O", 0.4724, 0.5375, 0.93], ["Sc", 0.4182, 0.0628, 0.5754], ["O", 0.9224, 0.7992, 0.606], ["Sc", 0.1386, 0.9773, 0.7162], ["O", 0.2262, 0.5226, 0.7031], ["O", 0.398, 0.9315, 0.9707], ["O", 0.1231, 0.9603, 0.5398], ["O", 0.6299, 0.2026, 0.7354], ["O", 0.7362, 0.7708, 0.7694], ["O", 0.2443, 0.0969, 0.7095], ["Sc", 0.6314, 0.5743, 0.9288], ["Al", 0.2335, 0.4453, 0.8664], ["O", 0.3871, 0.1456, 0.6283], ["Sc", 0.7732, 0.83, 0.8471], ["O", 0.5538, 0.9447, 0.9062], ["O", 0.6717, 0.9915, 0.7307], ["Al", 0.1807, 0.6031, 0.9283], ["O", 0.9127, 0.3684, 0.808], ["O", 0.0812, 0.2791, 0.9263], ["O", 0.2759, 0.7377, 0.681], ["O", 0.1606, 0.8221, 0.6041], ["O", 0.1872, 0.8401, 0.74], ["Al", 0.421, 0.9535, 0.8076], ["O", 0.9497, 0.51, 0.6453], ["O", 0.0759, 0.3649, 0.626], ["O", 0.8861, 0.8307, 0.5258], ["O", 0.9925, 0.1015, 0.9172]]}, "definitions": "The barrier for holes is the channel's valence edge less the insulator's, and that for electrons is the insulator's conduction edge less the channel's. By our own rule, the glass's valence edge passes over one filled level for every 20 anions, which in oxides usually puts it 0.2 to 0.7 eV under the highest, and with nitrogen can put it further. Its conduction edge passes over up to as many empty levels that are spread over fewer than ten atoms.", "notes_on_the_results": {"caveats": ["The channel has next to no gap in this calculation, and any that the real one has would lower the barrier for electrons."]}, "run_times": ["r²SCAN and HSE06 on the channel's crystal in our DFT code (8 atoms): 59 s on 16 vCPUs (AMD EPYC).", "melt, quench and vibrations of the glass with PET-MAD, 6 runs (110 atoms): 3,512 to 3,776 s each on 4 vCPUs (AMD EPYC).", "r²SCAN relaxation of the glass in our DFT code, 6 runs (110 atoms): 151 to 468 s each on 16 vCPUs (AMD EPYC).", "levels of the glass in our DFT code, once with HSE06 and twice with dielectric-dependent PBE0, 6 runs (110 atoms): 297 to 659 s each on 16 vCPUs (AMD EPYC, Intel Xeon).", "melt and quench of the insulator on the channel with PET-MAD, 10 runs (300 atoms): 729 to 1,687 s each on 16 vCPUs (AMD EPYC, Intel Xeon).", "r²SCAN relaxation of the stack in our DFT code, 10 runs (300 atoms): 378 to 933 s each on 16 vCPUs (AMD EPYC, Intel Xeon)."]}